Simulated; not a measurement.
{"formula": "Ho5Ir2", "space_group": "C2/c", "property": "electric field gradients and quadrupole couplings", "method": {"name": "r²SCAN", "program": "our DFT code", "known_error": "These runs use's own PAW data, which differ from the ground state's."}, "notes": ["The gradients are for atoms at rest. Vzz is the tensor's principal value of largest size. A coupling is the size of eQVzz/h, for the isotope's tabulated quadrupole moment Q (Stone, IAEA, INDC(NDS)-0833, 2021). A site's number counts its element's sites in the structure's order.", "Spin–orbit coupling is left out, which can move the gradients at and beside Ir. In our tests it moved some heavy elements' by next to nothing, and Bi's in Bi₂Se₃ by over half.", "In our tests on five metals of lanthanides with 4f in the core, each relaxed in both codes, our DFT code's and VASP's gradients at atoms other than the lanthanide and Pt differed by up to a quarter, and small ones and their asymmetries by more.", "Any hyperfine field from the 4f moments of Ho is left out.", "The remaining notes are on the crystal's structure and ground state.", "Ho is calculated as trivalent, with its 4f electrons held in the core, so their moment and levels are left out. Its PAW file is pslibrary's, regenerated with an added f projector that was set by agreement with VASP.", "The ground state's values with spin–orbit coupling are our DFT code's without it, plus the changes that VASP finds in r²SCAN, since our DFT code can't add it with our PAW files that hold 4f electrons in the core."], "caution": "Some of these results are doubtful; see the notes after them.", "structure": {"cell": {"a": 15.54, "b": 6.467, "c": 7.128, "beta": 96.81}, "sites": [["Ho", "4e", 0, 0.0693, 0.25], ["Ho", "8f", 0.0917, 0.3806, 0.9175], ["Ho", "8f", 0.22, 0.0648, 0.319], ["Ir", "8f", 0.1094, 0.2182, 0.5723]], "relaxed_in": "r²SCAN", "starting_structure": "a calculated one from the Materials Project"}, "values": {"sites": {"Ho1": {"Vzz_1e21_V_per_m2": null}, "Ho2": {"Vzz_1e21_V_per_m2": null}, "Ho3": {"Vzz_1e21_V_per_m2": null}, "Ir": {"Vzz_1e21_V_per_m2": 21.3, "asymmetry": 0.39, "Vzz_axis": "towards a neighbouring Ho", "isotope": "191Ir", "quadrupole_coupling_size_MHz": 421, "highest_NQR_line_MHz": 216}}}, "ground_state": {"method": "r²SCAN", "program": "our DFT code", "energy_above_hull_meV_per_atom": null, "magnetic_order_without_4f_moments": "none"}, "notes_on_the_results": {"notes": ["In 10²¹ V/m², Vzz comes out as −7.65 (asymmetry 0.41) at Ho1, −15.0 (asymmetry 0.51) at Ho2 and −17.4 (asymmetry 0.57) at Ho3. That isn't given as a value, since the 4f electrons are frozen as a round shell, which leaves out their own gradient.", "By Löwdin's projections in our DFT code, Ir's d orbitals hold 8.13 electrons, and dxy + dx²−y² − (dxz + dyz)/2 − dz² is +0.01, with z along the axis of Vzz. These counts move charge from anions to cations, so they compare only between sites with like neighbours, and to about 0.03 electron. A positive imbalance makes Vzz more positive, but uneven p orbitals, which aren't counted, often outweigh it.", "The gradient at Ir is less sure than the known error says.", "The remaining notes are on the crystal's structure and ground state.", "We don't give the energy above the hull, which is in doubt."]}, "run_times": {"this_property": ["Our DFT code, r²SCAN single point with electric field gradients (14 atoms, 540 k-points): 84 s on 16 vCPUs (Intel Xeon).", "Our DFT code, r²SCAN single point with electric field gradients on a coarser k-mesh as a check (14 atoms, 240 k-points): 83 s on 4 vCPUs (Intel Xeon).", "Our DFT code, r²SCAN single point (14 atoms, 240 k-points): 20 s on 16 vCPUs (AMD EPYC).", "Together these used 33 vCPU-minutes."]}}